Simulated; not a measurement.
{"material": "amorphous Ti₀.₇Y₀.₃O₁.₈₅ on 4H-SiC", "family": "amorphous insulators on GaN and silicon carbide", "design": {"channel": "4H-SiC", "host": "Ti", "guest": "Y", "share": 0.3, "nitrogen": 0}, "what": "one cell of amorphous Ti₀.₇Y₀.₃O₁.₈₅", "formula": "Ti24Y10O63", "method": "Quenched from the melt with the learned potential PET-MAD, which also gave the vibrations, and relaxed with its cell in r²SCAN (our DFT code). The gap with vibrations is from one snapshot, so its difference from the gap at rest is noisy. A gap is at Γ. It passes over one filled level for every 20 anions, and up to as many empty ones that are spread over fewer than ten atoms. Our DFT code is version 0.2.0, and VASP is version 6.6.1, in our patched build r10. PET-MAD gives forces in two ways, as the gradient of its energy and by a quicker direct prediction, which needn't agree with it. This cell was quenched with the gradient, and the glasses in the method's own check against measurements with the direct forces. The optical permittivity is from r²SCAN in VASP.", "check_against_measurements": {"summary": "Barriers for holes were compared with 18 photoemission values from three groups, mostly of simple oxides on GaN. A change of insulator within one group's values was 0.63 eV off, against 1.03 eV for predicting no change, but among the metal oxides alone it was hardly better than predicting no change. Barriers for electrons failed the same check (1.6 eV off, no better than no change), and oxynitrides, the interface's own dipole and the other properties are unchecked.", "properties": {"barrier for holes": {"bar": "missed, with an error in a change of 0.63 eV, where 0.5 was allowed and predicting no change gives 1.03", "least_change_taken_as_resolved": "0.65 eV"}}, "failed": {"barrier for electrons": "an error in a change of 1.63 eV, against a bar of 0.50 and 1.60 for predicting no change"}}, "known_limit": "Against 12 measured cases on GaN and SiC, ten of this method's conduction edges were within about 0.8 eV, as often high as low. MgO's was about 3 eV too low, and that of an oxide of Al and Ti 1.5 eV too high. So a change in the barrier for electrons between insulators was no better than predicting none.", "caveats": ["By our own rule, a cell is partly crystallised if its cations' strongest Bragg peak is over half a perfect crystal's. Glassy ones have 0.15 to 0.4 of it, and some lie between.", "The hybrid's gaps of these glasses can miss those of real films by about 2 eV either way. Silica's is 9.9 eV against a measured 8.9 (Afanas'ev and Stesmans, 2000), and MgO's barriers on GaN are 2.3 eV for holes and 0.1 for electrons, against a measured 1.2 and 2.8 (Supardan and colleagues, 2019)."], "quench_ps": 14.4, "partly_crystallised": false, "density_g_cm3": 4.022, "optical_permittivity_zz": 4.396, "gap_ev": {"r2scan": 3.442, "hse06": 4.666, "dielectric_dependent_pbe0": 5.215, "dielectric_dependent_pbe0_with_vibrations": 5.107}, "cations": {"Ti": {"anions_around": 5.292, "median_bond_angstrom": 1.926}, "Y": {"anions_around": 7.4, "median_bond_angstrom": 2.335}}, "largest_force_left_ev_angstrom": 0.021, "structure_from_learned_potential": {"lattice_angstrom": [[10.809, 0.0, 0.0], [0.0, 10.809, 0.0], [0.0, 0.0, 10.809]], "sites_fractional": [["O", 0.0764, 0.5344, 0.1128], ["Ti", 0.8685, 0.0835, 0.2163], ["Ti", 0.7138, 0.3254, 0.5556], ["Ti", 0.1677, 0.8923, 0.6438], ["O", 0.7067, 0.9399, 0.7214], ["O", 0.4767, 0.0994, 0.0481], ["O", 0.518, 0.0955, 0.7957], ["Ti", 0.6422, 0.0855, 0.4195], ["O", 0.3385, 0.6053, 0.1544], ["Y", 0.54, 0.5755, 0.0755], ["O", 0.6957, 0.6539, 0.9677], ["O", 0.7696, 0.3787, 0.7105], ["Ti", 0.1532, 0.0468, 0.9739], ["O", 0.6052, 0.8087, 0.4359], ["O", 0.2425, 0.2764, 0.6818], ["O", 0.2129, 0.139, 0.0986], ["O", 0.6137, 0.8919, 0.9776], ["Y", 0.728, 0.667, 0.3735], ["O", 0.7323, 0.5949, 0.7156], ["O", 0.7378, 0.1567, 0.9152], ["O", 0.8006, 0.0225, 0.3936], ["Ti", 0.465, 0.9888, 0.9207], ["O", 0.8134, 0.9436, 0.1471], ["Ti", 0.0093, 0.7742, 0.9308], ["O", 0.0778, 0.4233, 0.4554], ["Y", 0.6447, 0.7608, 0.7978], ["Ti", 0.9277, 0.3908, 0.3867], ["O", 0.0059, 0.0064, 0.5827], ["O", 0.2958, 0.996, 0.9005], ["Y", 0.6191, 0.2519, 0.0432], ["O", 0.3699, 0.7527, 0.3956], ["O", 0.6686, 0.7241, 0.1876], ["O", 0.4444, 0.8162, 0.835], ["O", 0.5923, 0.4177, 0.9146], ["Y", 0.0387, 0.2036, 0.63], ["Ti", 0.7399, 0.8161, 0.0651], ["O", 0.8771, 0.1037, 0.7495], ["O", 0.0238, 0.0038, 0.3219], ["O", 0.3746, 0.2422, 0.4328], ["Ti", 0.6099, 0.4682, 0.7551], ["O", 0.1549, 0.6487, 0.3218], ["O", 0.9557, 0.2855, 0.2662], ["O", 0.7366, 0.4539, 0.4283], ["Ti", 0.8942, 0.9246, 0.7145], ["Ti", 0.9289, 0.9058, 0.4426], ["Ti", 0.4714, 0.8964, 0.4046], ["Ti", 0.8961, 0.5244, 0.7224], ["O", 0.5022, 0.6091, 0.7253], ["O", 0.9602, 0.5967, 0.5937], ["Ti", 0.1647, 0.0205, 0.4206], ["O", 0.0522, 0.8624, 0.7708], ["O", 0.2646, 0.7594, 0.6627], ["O", 0.9235, 0.721, 0.0848], ["O", 0.2535, 0.0268, 0.5956], ["O", 0.3862, 0.5788, 0.9337], ["Y", 0.1519, 0.6196, 0.5352], ["Ti", 0.6927, 0.0974, 0.7551], ["O", 0.1168, 0.8406, 0.4878], ["O", 0.0772, 0.9013, 0.0158], ["O", 0.693, 0.4405, 0.1522], ["O", 0.1741, 0.6913, 0.9258], ["O", 0.0211, 0.3859, 0.7342], ["O", 0.6243, 0.2534, 0.401], ["Ti", 0.229, 0.5679, 0.0207], ["Y", 0.413, 0.1768, 0.6197], ["Ti", 0.9112, 0.1877, 0.9196], ["O", 0.7394, 0.1776, 0.1929], ["O", 0.5083, 0.015, 0.5228], ["O", 0.9157, 0.3437, 0.9762], ["O", 0.306, 0.4994, 0.4481], ["O", 0.0777, 0.1568, 0.8594], ["O", 0.9111, 0.7682, 0.3431], ["O", 0.2058, 0.4052, 0.9535], ["O", 0.1388, 0.1869, 0.447], ["O", 0.6765, 0.1564, 0.5964], ["O", 0.9005, 0.5406, 0.2787], ["Ti", 0.2373, 0.337, 0.4108], ["Ti", 0.361, 0.6737, 0.7908], ["Ti", 0.013, 0.6584, 0.2378], ["Y", 0.3753, 0.1549, 0.2255], ["O", 0.2396, 0.3326, 0.2486], ["O", 0.9669, 0.1243, 0.0664], ["O", 0.4938, 0.3213, 0.1933], ["O", 0.2402, 0.5375, 0.7163], ["O", 0.5268, 0.5479, 0.3094], ["O", 0.5481, 0.361, 0.6383], ["Ti", 0.6059, 0.3969, 0.2932], ["Ti", 0.349, 0.6084, 0.3253], ["O", 0.8532, 0.8314, 0.5801], ["Ti", 0.1832, 0.3984, 0.7809], ["O", 0.3017, 0.9934, 0.3353], ["Y", 0.0909, 0.3088, 0.1111], ["Y", 0.8548, 0.5292, 0.0389], ["O", 0.5446, 0.0176, 0.297], ["O", 0.9448, 0.6005, 0.8649], ["O", 0.8516, 0.8397, 0.8743], ["O", 0.8779, 0.2805, 0.5144]]}, "structure_after_r2scan": {"lattice_angstrom": [[10.7, 0.061, -0.273], [0.061, 10.801, 0.161], [-0.273, 0.161, 10.89]], "sites_fractional": [["O", 0.0745, 0.5343, 0.112], ["Ti", 0.8679, 0.0898, 0.2171], ["Ti", 0.7123, 0.3291, 0.551], ["Ti", 0.1664, 0.8908, 0.6475], ["O", 0.7032, 0.9359, 0.7115], ["O", 0.4762, 0.0996, 0.0469], ["O", 0.5149, 0.0897, 0.7952], ["Ti", 0.642, 0.0845, 0.4262], ["O", 0.3338, 0.62, 0.1543], ["Y", 0.5368, 0.5947, 0.0836], ["O", 0.694, 0.6598, 0.974], ["O", 0.7768, 0.3869, 0.6987], ["Ti", 0.1541, 0.0426, 0.9762], ["O", 0.6085, 0.8057, 0.4365], ["O", 0.247, 0.2688, 0.6945], ["O", 0.2137, 0.1356, 0.1005], ["O", 0.6242, 0.9019, 0.9706], ["Y", 0.7328, 0.667, 0.3775], ["O", 0.7343, 0.6036, 0.7154], ["O", 0.7336, 0.1594, 0.9106], ["O", 0.7989, 0.0258, 0.3924], ["Ti", 0.4657, 0.9889, 0.9258], ["O", 0.8164, 0.9472, 0.1509], ["Ti", 0.0115, 0.7721, 0.9272], ["O", 0.0782, 0.4237, 0.4549], ["Y", 0.6407, 0.7623, 0.8017], ["Ti", 0.927, 0.385, 0.3842], ["O", 0.0043, 0.0057, 0.5864], ["O", 0.2921, 0.9958, 0.9003], ["Y", 0.6129, 0.2579, 0.0333], ["O", 0.3706, 0.7502, 0.3994], ["O", 0.6656, 0.7348, 0.1909], ["O", 0.4396, 0.8057, 0.8594], ["O", 0.6068, 0.4155, 0.8958], ["Y", 0.0408, 0.2019, 0.6351], ["Ti", 0.7456, 0.8187, 0.0714], ["O", 0.8734, 0.0975, 0.7514], ["O", 0.0209, 0.0116, 0.3256], ["O", 0.3777, 0.2405, 0.4322], ["Ti", 0.6137, 0.4743, 0.7422], ["O", 0.1555, 0.6487, 0.3226], ["O", 0.9553, 0.2827, 0.2644], ["O", 0.7398, 0.454, 0.4225], ["Ti", 0.8908, 0.9224, 0.7096], ["Ti", 0.9316, 0.9039, 0.4424], ["Ti", 0.4717, 0.8958, 0.4073], ["Ti", 0.9003, 0.5281, 0.722], ["O", 0.4987, 0.613, 0.7332], ["O", 0.9645, 0.6006, 0.5947], ["Ti", 0.1669, 0.0245, 0.4238], ["O", 0.0531, 0.8603, 0.7724], ["O", 0.2628, 0.7547, 0.6676], ["O", 0.9195, 0.7226, 0.0835], ["O", 0.2561, 0.0224, 0.6006], ["O", 0.3853, 0.5608, 0.9418], ["Y", 0.1569, 0.6162, 0.5362], ["Ti", 0.6902, 0.0914, 0.7551], ["O", 0.1161, 0.8438, 0.4885], ["O", 0.081, 0.8947, 0.017], ["O", 0.6866, 0.4472, 0.1448], ["O", 0.1788, 0.6868, 0.9205], ["O", 0.0245, 0.3851, 0.7341], ["O", 0.6281, 0.2522, 0.3936], ["Ti", 0.2263, 0.5631, 0.0248], ["Y", 0.4122, 0.1728, 0.6204], ["Ti", 0.9066, 0.1875, 0.9191], ["O", 0.737, 0.1849, 0.1843], ["O", 0.509, 0.0093, 0.5252], ["O", 0.9112, 0.3439, 0.9722], ["O", 0.3093, 0.4963, 0.4475], ["O", 0.0746, 0.1562, 0.8631], ["O", 0.9142, 0.767, 0.3426], ["O", 0.2018, 0.4, 0.96], ["O", 0.142, 0.1896, 0.456], ["O", 0.6677, 0.1609, 0.5997], ["O", 0.8984, 0.5396, 0.2745], ["Ti", 0.2383, 0.3373, 0.4077], ["Ti", 0.3568, 0.6679, 0.8042], ["Ti", 0.0086, 0.6587, 0.2366], ["Y", 0.3794, 0.1564, 0.2264], ["O", 0.239, 0.3339, 0.2469], ["O", 0.9646, 0.1239, 0.0677], ["O", 0.4908, 0.3228, 0.183], ["O", 0.2433, 0.5301, 0.7185], ["O", 0.5255, 0.5468, 0.303], ["O", 0.5514, 0.3699, 0.6217], ["Ti", 0.6063, 0.3962, 0.2836], ["Ti", 0.3457, 0.6104, 0.326], ["O", 0.8525, 0.8313, 0.5727], ["Ti", 0.1882, 0.3923, 0.7873], ["O", 0.3008, 0.997, 0.3402], ["Y", 0.0879, 0.3048, 0.1084], ["Y", 0.8512, 0.5276, 0.0358], ["O", 0.5427, 0.0192, 0.3013], ["O", 0.9474, 0.6002, 0.867], ["O", 0.8539, 0.8371, 0.8668], ["O", 0.8788, 0.2757, 0.512]]}, "run_times": ["r²SCAN and HSE06 on the channel's crystal in our DFT code (8 atoms): 8 s on 16 vCPUs (Intel Xeon).", "melt and quench of the insulator on the channel with PET-MAD, 10 runs (274 atoms): 628 to 1,758 s each on 16 vCPUs (AMD EPYC, Intel Xeon).", "r²SCAN relaxation of the stack in our DFT code, 10 runs (370 atoms): 175 to 387 s each on 16 vCPUs (AMD EPYC, Intel Xeon).", "melt, quench and vibrations of the glass with PET-MAD, on its energy's gradient, 6 runs (97 atoms): 3,360 to 3,659 s each on 4 vCPUs (AMD EPYC).", "r²SCAN relaxation of the glass in our DFT code, 6 runs (97 atoms): 145 to 357 s each on 16 vCPUs (AMD EPYC).", "levels of the glass in our DFT code, once with HSE06 and twice with dielectric-dependent PBE0, 6 runs (97 atoms): 196 to 452 s each on 16 vCPUs (AMD EPYC, Intel Xeon)."]}